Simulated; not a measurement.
{"formula": "TlP4N7", "space_group": "Pmn2_1", "property": "refractive index and optical absorption", "method": {"name": "r²SCAN by independent particles, moved to HSE06's gap, without excitons, local fields, phonons or spin–orbit coupling", "program": "dft", "known_error": "In our tests on 54 crystals with direct gaps over 1.2 eV, it missed the refractive index measured below the gap by 3% on average, while Abbe numbers were about a quarter too high, and absorption near the edge was often only half the measured."}, "notes": ["If p, d or f levels of Tl form a band edge, spin–orbit coupling mixes them, which can brighten a weak or forbidden transition, though not one that parity forbids.", "Coordinates of k are in the reciprocal axes of the conventional cell.", "The remaining notes are on the crystal's structure and ground state.", "The gap in r²SCAN is typically 20 to 30% too narrow, by our tests.", "With spin–orbit coupling a gap in r²SCAN is usually too narrow, so it needn't be nearer the real one than the gap without."], "caution": "Some of these results are doubtful; see the notes after them.", "structure": {"cell": {"a": 12.23, "b": 4.989, "c": 4.68}, "sites": [["Tl", "2a", 0, 0.2058, 0], ["P", "4b", 0.1191, 0.6738, 0.4984], ["P", "4b", 0.2474, 0.8217, 0.0249], ["N", "2a", 0, 0.7444, 0.6096], ["N", "4b", 0.1346, 0.7526, 0.17], ["N", "4b", 0.1514, 0.3702, 0.5687], ["N", "4b", 0.2136, 0.8795, 0.6729]], "relaxed_in": "r²SCAN", "starting_structure": "a calculated one from the Alexandria database"}, "values": {"refractive_index_at_long_wavelengths": 2.13, "electronic_permittivity": 4.55, "refractive_index_at_589_nm": 2.18, "refractive_index_at_589_nm_by_polarisation": {"along a": 2.21, "along b": 2.17, "along c": 2.16}, "birefringence_at_long_wavelengths": 0.045, "birefringence_at_589_nm": 0.051, "abbe_number": 34, "onset_of_direct_absorption_at_1_per_μm_eV": 4.85, "onset_above_band_gap_eV": 0.17, "onset_of_direct_absorption_at_10_per_μm_eV": 5.28, "direct_absorption_at_589_nm_per_μm": 0, "efficiency_of_an_ideal_solar_cell_0.5_μm_thick_by_direct_absorption_percent": 0.0}, "ground_state": {"method": "r²SCAN", "program": "dft", "energy_above_hull_meV_per_atom": 7, "magnetic_order": "none"}, "notes_on_the_results": {"notes": ["Every transition is moved up by 0.63 eV, which makes the least direct gap 4.75 eV, as in HSE06. The band gap in HSE06 is 4.68 eV, and without phonons nothing is absorbed between the two.", "The transition across r²SCAN's least direct gap, at the zone-boundary point k = (0, 0.5, 0), is forbidden or nearly so: its Kane energy 2|p|²/m is under 0.01 eV. The first transition at that point whose mean Kane energy is 1 eV or more lies 0.36 eV higher.", "The polarisations' onsets lie close together: their spread, from where one reaches 1 per μm to where all do, is 0.03 eV.", "Up to 12 eV, the mean ε₂, smoothed by 0.1 eV, has a peak of 7.6 at 8.2 eV.", "Spin–orbit coupling, which is left out, narrows the least direct gap by 0.13 eV, and may move the onsets by as much.", "The onsets share the error of HSE06's gap. In our tests on crystals other than halides to which it gave 4 to 6 eV, HSE06 missed 14 measured band gaps by 0.4 eV on average, nearly always too narrow, and 28 edges of absorption by as much, either way.", "The remaining notes are on the crystal's structure and ground state.", "The crystal lies 7 meV per atom above another structure of this formula, one built by analogy with a form of KP₄N₇, in space group Pnma."]}, "run_times": {"this_property": ["HSE06 single point with band energies (24 atoms, 18 k-points, bands at 10 k-points): 29 s on 16 vCPUs (AMD EPYC).", "r²SCAN single point with independent-particle optics (24 atoms, 60 k-points, 30-point k-mesh for the optics, 133 bands, k·p interpolation between the k-points): 43 s on 4 vCPUs (AMD EPYC).", "r²SCAN single point with independent-particle optics (24 atoms, 60 k-points, 1 k-point for the optics, 40 empty bands): 41 s on 4 vCPUs (Intel Xeon).", "Together these used 13 vCPU-minutes."]}}